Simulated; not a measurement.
{"formula": "Sr3Ir4In4", "space_group": "I-43m", "property": "relaxed structure and formation energy", "method": {"name": "r²SCAN", "program": "dft", "known_error": "On alloys and other crystals with few anions or none in our tests, it missed measured formation enthalpies by 0.05 eV per atom and volumes by 1.5% on average. Its competing phases and elements may have used any of our builds. Put on one zero, their energies agreed within 0.13 meV per atom in nine of ten, but about one magnetic run in fifty ended in another state."}, "notes": ["A learned potential took the relaxation's first steps, and DFT finished it. No distortion of lower symmetry was looked for, except any that an order of spins or orbitals brings, so the crystal may be unstable against one.", "The values with spin–orbit coupling rest on a further run, with no atom moved. All the others leave it out.", "The hull is built from a list of measured and predicted phases of these elements, in the same method. Most of those were relaxed by a learned potential and then loosely by DFT, which in a few left the potential's cell as it was.", "In our tests the cohesive energies of 22 transition metals missed by 0.4 eV per atom on average, and a compound carries its elements' errors in proportion.", "The states at the Fermi level are averaged over about 0.1 eV.", "The formation energy is relative to fcc Sr (ferromagnetic in r²SCAN, unlike the real metal; the moments lower that metal by about 8 meV per Sr atom), fcc Ir and tetragonal In.", "Our list of phases has no other structure of this formula, so none was compared."], "values": {"formation_energy_eV_per_atom": -0.447, "energy_above_hull_meV_per_atom": 38, "cohesive_energy_eV_per_atom": 4.4, "band_gap_eV": 0.0, "states_at_fermi_level_per_eV_per_atom": 0.62, "unenhanced_sommerfeld_coefficient_mJ_per_K2_per_mol_of_atoms": 1.47, "density_g_per_cm3": 9.13, "volume_Å3_per_atom": 24.65, "magnetic_order": "none", "formation_energy_with_spin_orbit_eV_per_atom": -0.446, "band_gap_with_spin_orbit_eV": 0.0, "states_at_fermi_level_with_spin_orbit_per_eV_per_atom": 0.67, "dimensions_of_bonding": 3, "is_polar": false, "nearest_neighbours_Å": {"Ir–In": 2.59, "Sr–In": 3.36}, "neighbours": {"Sr": "8 In (4 at 3.36 and 4 at 3.83 Å), 4 Ir at 3.40 Å and 4 Sr at 4.08 Å", "Ir": "4 In (1 at 2.59 and 3 at 2.75 Å), 3 Ir at 2.70 Å and 3 Sr at 3.40 Å", "In": "4 Ir (1 at 2.59 and 3 at 2.75 Å) and 6 Sr (3 at 3.36 and 3 at 3.83 Å)"}, "lowest_mixture_of_other_formulas": [{"formula": "SrIrIn2", "space_group": "Cmcm", "share_of_atoms": 0.727, "formation_energy_eV_per_atom": -0.525, "structure_is_from": "the Materials Project"}, {"formula": "SrIr2", "space_group": "P4_132", "share_of_atoms": 0.273, "formation_energy_eV_per_atom": -0.379, "structure_is_from": "our own calculations"}], "energy_above_that_mixture_meV_per_atom": 38}, "structure": {"cell": {"a": 8.155}, "sites": [["Sr", "6b", 0, 0.5, 0.5], ["Ir", "8c", 0.1173, 0.1173, 0.1173], ["In", "8c", 0.3003, 0.3003, 0.3003]], "relaxed_in": "r²SCAN", "before_relaxation": {"source": "a calculated one from the Alexandria database", "space_group": "I-43m", "cell": {"a": 8.218}, "sites": [["Sr", "6b", 0, 0.5, 0.5], ["Ir", "8c", 0.1171, 0.1171, 0.1171], ["In", "8c", 0.3, 0.3, 0.3]]}}, "notes_on_the_results": {"notes": ["The relaxed crystal is itself among the listed phases, one built by analogy with a form of Sr₃Ir₄Ga₄.", "No lower state came from starting with parallel or opposed spins."]}, "run_times": {"relaxation_and_ground_state": ["The learned potential PET-MAD, first guess at the structure, which DFT may not use (11 atoms): 13 s on 4 vCPUs (AMD EPYC).", "r²SCAN single point, 10 runs: from 10 s (11 atoms, 5×5×5 k-mesh, light settings) to 32 s (11 atoms, 5×5×5 k-mesh, spin-polarised, light settings) on 4 vCPUs (AMD EPYC), summing to 3.0 min.", "r²SCAN single point, 2 runs (22 atoms, spin-polarised, light settings): 14 s (54 k-points) and 25 s (108 k-points) on 16 vCPUs (AMD EPYC).", "r²SCAN relaxation (11 atoms, 6×6×6 k-mesh, 5 steps): 9 s on 16 vCPUs (AMD EPYC).", "r²SCAN single point with band energies (11 atoms, 6×6×6 k-mesh, bands at 50 k-points): 31 s on 4 vCPUs (AMD EPYC).", "r²SCAN single point with density of states (11 atoms, 4×4×4 k-mesh, 8×8×8 k-mesh for the density of states): 21 s on 4 vCPUs (AMD EPYC).", "r²SCAN+SOC single point with density of states (11 atoms, 4×4×4 k-mesh, 8×8×8 k-mesh for the density of states): 18 s on 16 vCPUs (AMD EPYC).", "Together these used 34 vCPU-minutes."]}}